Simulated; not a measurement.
{"formula": "PbWO4", "space_group": "I4_1/a", "property": "spin–orbit splittings at the band edges", "method": {"name": "r²SCAN with spin–orbit coupling", "program": "dft", "known_error": "In our tests on 11 semiconductors with no atom heavier than tellurium, r²SCAN's split-off energies were typically 5% under the measured ones (in Carrier and Wei, arXiv:cond-mat/0403409), while its gaps are usually too narrow, and its spin splittings have had only one test against measurement (Sakano et al., arXiv:1205.3005)."}, "notes": ["The bands, and so the gap, were made self-consistent with spin–orbit coupling, with no atom moved.", "The crystal has an inversion, which with time reversal keeps every level twofold, so no band's spins are split.", "Coordinates of k are in the reciprocal axes of the conventional cell.", "The remaining notes are on the crystal's structure and ground state.", "In a wide-gap oxide of Ti, V, Nb, Ta, Mo or W, the gap in r²SCAN is typically 0 to 15% below the measured edge of absorption, by our tests.", "With spin–orbit coupling a gap in r²SCAN is usually too narrow, so it needn't be nearer the real one than the gap without."], "structure": {"origin_choice": 2, "cell": {"a": 5.481, "c": 12.03}, "sites": [["Pb", "4a", 0, 0.25, 0.125], ["W", "4b", 0, 0.25, 0.625], ["O", "16f", 0.1412, 0.0182, 0.7073]], "relaxed_in": "r²SCAN", "starting_structure": "a measured one from the Crystallography Open Database"}, "values": {"r²SCAN_gap_without_the_coupling_eV": 3.66, "r²SCAN_gap_with_the_coupling_eV": 3.41, "valence_top_at": "near k = (0.34, 0.4, 0.01)", "conduction_bottom_at": "near k = (0.47, 0.01, 0.01)", "valence_spin_splitting_meV": 0, "valence_spin_splitting_coefficient_α_eV_Å": 0, "conduction_spin_splitting_meV": 0, "conduction_spin_splitting_coefficient_α_eV_Å": 0}, "measured": ["Measured: band gap 3.9 eV (scheelite).", "Measured: band gap 4.7 eV (thermoluminescence and photocurrent).", "Measured: optical gap 3.8 eV (Urbach fit of room-temperature absorption edge)."], "ground_state": {"method": "r²SCAN", "program": "dft", "energy_above_hull_meV_per_atom": 0, "magnetic_order": "none"}, "notes_on_the_results": {"notes": ["Without the coupling, neither edge is a threefold level that lies clear of the other bands, so no split-off energy is given."]}, "run_times": {"this_property": ["r²SCAN+SOC single point with band energies (12 atoms, 75 k-points, with a search for the band edges over many further k-points): 14 s on 16 vCPUs (AMD EPYC)."]}}